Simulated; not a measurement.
{"material": "Au(001) on AlF₃(01−12) (rhombohedral trifluoride structure)", "family": "metal films on oxides and halides", "design": {"metal": "Au(001)", "substrate": "AlF3(01-12)"}, "interface": "Au(001) on AlF₃(01−12) (rhombohedral trifluoride structure)", "metal_structure": "fcc", "model": "A clean film on a clean face, at 0 K. It is strained to a common cell with at least six of its atoms to a layer, and never to a smaller one or a multiple of that, even where the two lattices match, so it usually meets the face at many different sites. The work of adhesion is the work to part them, or twice the metal's surface energy if that is less. The contact angle follows from it by the Young–Dupré equation.", "method": "r²SCAN+rVV10 with PAW at 450 eV, in the DFT code. The learned potential PET-MAD searched for the face's reconstruction and the film's placing, and DFT relaxed the lowest that it found, with the ceramic's lower half held and the film's outer layers rigid. There is no dipole correction. Each material's crystal and surface energy, and an insulator's band edges, were calculated once beforehand, and aren't among this design's timed runs.", "check_against_measurements": {"summary": "The work of adhesion was compared with published wetting, mostly read at second hand (Harding 1970, Ogino 1973, Li 1992, Gladkikh 2015, and others). Nearly all is of liquid drops, whose works were divided by 0.78, the median ratio of the liquids' measured tensions to the calculated surface energies. On 46 pairs, changes were 0.73 J/m² off, against 0.84 for predicting none, but changes of substrate alone were no better than predicting none, and Fe, Co and Ni on silica came out about 1 J/m² too low. So the least change is supported only for a change of metal. A single contact angle, fitted to all pairs, does better, at 0.60. Pairs that reacted in the laboratory were left out, though some are allowed here, such as Ti on MgO. The angle was not scored, and the height and the barrier are unchecked. Three pairs that were found later, on Y₂O₃ and BaTiO₃, were missed by 0.4 to 0.6 J/m², and leave those figures nearly as they are. Only 16 of the listed crystals were compared, so the rest are unchecked, as are films of Sb, Bi and compounds.", "properties": {"work of adhesion": {"bar": "missed, with an error in a change of 0.73 J/m² where at most 0.45 was allowed, and 73% of signs right where 80% were needed", "least_change_taken_as_resolved": "0.8 J/m²"}}, "failed": {"a work of adhesion's change between two substrates": "an error in a change of 0.68 J/m², against a bar of 0.45 and 0.60 for predicting no change"}}, "known_limit": "The work to part is the strained film's, while the metal's surface energy is the unstrained one. The contact angle, the cap on the work of adhesion and any interface energy therefore mix the two, and may be biased where the strain changes the film's area by over 5%, as it does in this cell. The size of that bias wasn't calculated.", "warnings": ["This face is polar, so half of its outermost plane was moved to the slab's other side. A real one may be compensated otherwise."], "work_of_adhesion_J_per_m2": 0.34, "work_to_part_J_per_m2": 0.34, "work_to_part_before_sides_relax_J_per_m2": 0.4, "work_to_part_by_PET_MAD_J_per_m2": 0.2, "given_back_as_sides_relax_J_per_m2": {"film": 0.03, "ceramic": 0.03}, "contact_angle_degrees": 139, "metal_surface_energy_J_per_m2": 1.39, "ceramic_surface_energy_mean_of_both_faces_J_per_m2": 1.2, "first_layer_above_highest_ceramic_atom_angstrom": 2.0, "first_layer_to_nearest_ceramic_atom": {"Au–F": {"least_angstrom": 2.45, "mean_angstrom": 2.87, "film_atoms": 13, "film_atoms_near_the_least": 4, "near_means_within_angstrom": 0.35}, "Au–Al": {"least_angstrom": 3.75, "mean_angstrom": 3.99, "film_atoms": 13, "film_atoms_near_the_least": 10, "near_means_within_angstrom": 0.35}}, "in_the_top_angstrom_of_a_cell_of_the_bare_face": "1 F", "area_angstrom2": 120.1, "film_principal_strains": [0.07, 0.0271], "angle_as_laid_between_film_shortest_in_plane_bond_and_face_shortest_repeat_degrees": 30.8, "k_mesh": [3, 3, 1], "electron_barrier_with_HSE06_edges_eV": 2.26, "ceramic_HSE06_gap_on_its_mesh_eV": 10.71, "barrier_range_over_the_middle_atoms_eV": 1.21, "barrier_definition": "The bulk's HSE06 conduction edge, lined up on the electrostatic potential at the slab's middle atoms, less the slab's r²SCAN+rVV10 Fermi level. The range is the span of those atoms' line-ups. That span is between single sites of a thin, relaxed slab, and isn't the mean's error. In 173 test designs the innermost atoms alone moved the mean by at most about 0.25 eV.", "bulk_HSE06_and_r2SCAN_edges_seconds_on_16_CPUs": 45, "crystals": ["AlF₃ is indexed in R-3c, with a = 4.802 Å, c = 12.491 Å, as DFT relaxed it. It started from the Crystallography Open Database's entry 1000467, which PET-MAD relaxed first."], "structure_relaxed_by_PET_MAD": {"cell_angstrom": [[-9.603, 5.002, 0.0], [-4.802, -10.004, 0.0], [0.0, 0.0, 29.645]], "elements": ["F", "F", "F", "F", "F", "F", "F", "F", "F", "F", "F", "F", "F", "F", "F", "Al", "Al", "Al", "Al", "Al", "Al", "Al", "Al", "Al", "Al", "F", "F", "F", "F", "F", "F", "F", "F", "F", "F", "F", "F", "F", "F", "F", "F", "F", "F", "F", "F", "F", "F", "F", "F", "F", "F", "F", "F", "F", "F", "Al", "Al", "Al", "Al", "Al", "Al", "Al", "Al", "Al", "Al", "F", "F", "F", "F", "F", "F", "F", "F", "F", "F", "F", "F", "F", "F", "F", "F", "F", "F", "F", "F", "F", "F", "F", "F", "F", "F", "F", "F", "F", "F", "Al", "Al", "Al", "Al", "Al", "Al", "Al", "Al", "Al", "Al", "F", "F", "F", "F", "F", "F", "F", "F", "F", "F", "F", "F", "F", "F", "F", "Au", "Au", "Au", "Au", "Au", "Au", "Au", "Au", "Au", "Au", "Au", "Au", "Au", "Au", "Au", "Au", "Au", "Au", "Au", "Au", "Au", "Au", "Au", "Au", "Au", "Au", "Au", "Au", "Au", "Au", "Au", "Au", "Au", "Au", "Au", "Au", "Au", "Au", "Au", "Au", "Au", "Au", "Au", "Au", "Au", "Au", "Au", "Au", "Au", "Au", "Au", "Au"], "positions_angstrom": [[-6.719, -2.803, 5.5], [-6.719, 2.199, 5.5], [-1.917, -2.803, 5.5], [-6.719, -7.805, 5.5], [-11.52, -2.803, 5.5], [-8.314, -4.374, 6.813], [-8.314, 0.629, 6.813], [-3.512, -4.374, 6.813], [-3.512, 0.629, 6.813], [-13.115, -4.374, 6.813], [-8.71, -1.829, 6.856], [-8.71, 3.173, 6.856], [-3.908, -1.829, 6.856], [-8.71, -6.832, 6.856], [-3.908, -6.832, 6.856], [-9.601, -0.418, 7.382], [-9.601, 4.584, 7.382], [-4.8, -0.418, 7.382], [-9.601, -5.421, 7.382], [-4.8, -5.421, 7.382], [-7.235, -2.903, 7.082], [-7.235, 2.1, 7.082], [-2.433, -2.903, 7.082], [-7.235, -7.905, 7.082], [-12.036, -2.903, 7.082], [-6.246, -1.407, 7.564], [-11.048, -6.409, 7.564], [-1.445, -1.407, 7.564], [-6.246, -6.409, 7.564], [-11.048, -1.407, 7.564], [-5.834, -4.012, 7.54], [-5.834, 0.99, 7.54], [-10.636, 0.99, 7.54], [-5.834, -9.014, 7.54], [-10.636, -4.012, 7.54], [-7.662, -2.998, 8.924], [-7.662, 2.004, 8.924], [-2.861, -2.998, 8.924], [-7.662, -8.0, 8.924], [-12.464, -2.998, 8.924], [-9.056, -0.488, 9.027], [-9.056, 4.514, 9.027], [-4.255, -0.488, 9.027], [-9.056, -5.491, 9.027], [-4.255, -5.491, 9.027], [-5.759, -2.074, 10.357], [-5.759, 2.928, 10.357], [-10.56, 2.928, 10.357], [-5.759, -7.076, 10.357], [-10.56, -2.074, 10.357], [-6.245, -4.575, 10.357], [-6.245, 0.427, 10.357], [-11.046, 0.427, 10.357], [-1.443, 0.427, 10.357], [-11.046, -4.575, 10.357], [-7.202, -3.091, 10.707], [-7.202, 1.911, 10.707], [-2.401, -3.091, 10.707], [-7.202, -8.093, 10.707], [-12.004, -3.091, 10.707], [-9.603, -0.59, 10.707], [-9.603, 4.412, 10.707], [-4.802, -0.59, 10.707], [-9.603, -5.592, 10.707], [-4.802, -5.592, 10.707], [-8.167, -1.627, 11.109], [-8.166, 3.376, 11.108], [-3.364, -1.626, 11.107], [-8.166, -6.629, 11.109], [-3.364, -6.629, 11.108], [-8.632, -4.116, 11.108], [-8.631, 0.886, 11.11], [-3.83, -4.116, 11.108], [-3.83, 0.887, 11.109], [-13.432, -4.116, 11.11], [-5.275, -0.688, 12.517], [-10.081, -5.697, 12.521], [-0.474, -0.686, 12.521], [-5.267, -5.691, 12.532], [-10.069, -0.689, 12.53], [-6.628, -3.19, 12.407], [-6.624, 1.805, 12.406], [-1.828, -3.202, 12.408], [-6.628, -8.191, 12.407], [-11.428, -3.192, 12.405], [-8.219, -4.694, 13.887], [-8.218, 0.314, 13.938], [-3.42, -4.694, 13.95], [-3.41, 0.306, 13.909], [-13.016, -4.696, 13.93], [-8.645, -2.291, 13.918], [-8.641, 2.712, 13.873], [-3.847, -2.296, 13.879], [-8.649, -7.298, 13.914], [-3.848, -7.3, 13.913], [-9.643, -0.782, 14.331], [-9.64, 4.21, 14.314], [-4.836, -0.789, 14.304], [-9.639, -5.785, 14.313], [-4.846, -5.792, 14.337], [-7.187, -3.273, 14.038], [-7.182, 1.731, 14.038], [-2.387, -3.276, 14.04], [-7.183, -8.279, 14.038], [-11.988, -3.272, 14.034], [-6.302, -1.857, 14.6], [-6.306, 3.144, 14.611], [-1.512, -1.858, 14.601], [-6.316, -6.865, 14.614], [-11.112, -1.858, 14.607], [-5.908, -4.313, 14.655], [-5.89, 0.688, 14.639], [-10.699, 0.693, 14.655], [-5.892, -9.317, 14.644], [-10.698, -4.308, 14.636], [-9.141, -0.884, 15.954], [-9.14, 4.085, 15.934], [-4.303, -0.888, 15.919], [-9.133, -5.837, 15.935], [-4.36, -5.898, 15.959], [-10.762, 2.917, 18.24], [-5.264, -0.94, 18.256], [-3.61, -3.65, 18.256], [-9.206, 0.411, 18.248], [-7.675, -2.595, 18.245], [-6.209, -5.147, 18.282], [-4.726, -7.865, 18.273], [-11.75, -1.278, 18.29], [-10.295, -3.859, 18.25], [-8.728, -6.888, 18.249], [-2.44, 0.616, 18.24], [-12.708, -5.483, 18.246], [-6.6, 1.783, 18.268], [-0.452, 0.001, 20.126], [-4.554, 1.142, 20.146], [-3.122, -1.474, 20.128], [-8.623, 2.41, 20.136], [-7.184, -0.352, 20.14], [-5.648, -3.043, 20.162], [-4.186, -5.739, 20.163], [-11.203, 0.822, 20.18], [-9.684, -1.834, 20.137], [-8.277, -4.635, 20.129], [-6.75, -7.28, 20.171], [-12.304, -3.413, 20.173], [-10.775, -6.115, 20.13], [-10.645, 2.924, 22.095], [-5.105, -0.924, 22.095], [-3.627, -3.617, 22.095], [-9.168, 0.231, 22.095], [-7.69, -2.463, 22.095], [-6.213, -5.156, 22.095], [-4.736, -7.85, 22.095], [-11.753, -1.308, 22.095], [-10.276, -4.002, 22.095], [-8.798, -6.695, 22.095], [-2.519, 0.616, 22.095], [-12.861, -5.541, 22.095], [-6.582, 1.77, 22.095], [-0.488, 0.038, 24.145], [-4.551, 1.193, 24.145], [-3.073, -1.501, 24.145], [-8.614, 2.347, 24.145], [-7.136, -0.346, 24.145], [-5.659, -3.04, 24.145], [-4.182, -5.733, 24.145], [-11.199, 0.808, 24.145], [-9.722, -1.886, 24.145], [-8.244, -4.579, 24.145], [-6.767, -7.272, 24.145], [-12.307, -3.425, 24.145], [-10.83, -6.118, 24.145]]}, "structure_relaxed_by_DFT": {"cell_angstrom": [[-9.603, 5.002, 0.0], [-4.802, -10.004, 0.0], [0.0, 0.0, 29.645]], "elements": ["F", "F", "F", "F", "F", "F", "F", "F", "F", "F", "F", "F", "F", "F", "F", "Al", "Al", "Al", "Al", "Al", "Al", "Al", "Al", "Al", "Al", "F", "F", "F", "F", "F", "F", "F", "F", "F", "F", "F", "F", "F", "F", "F", "F", "F", "F", "F", "F", "F", "F", "F", "F", "F", "F", "F", "F", "F", "F", "Al", "Al", "Al", "Al", "Al", "Al", "Al", "Al", "Al", "Al", "F", "F", "F", "F", "F", "F", "F", "F", "F", "F", "F", "F", "F", "F", "F", "F", "F", "F", "F", "F", "F", "F", "F", "F", "F", "F", "F", "F", "F", "F", "Al", "Al", "Al", "Al", "Al", "Al", "Al", "Al", "Al", "Al", "F", "F", "F", "F", "F", "F", "F", "F", "F", "F", "F", "F", "F", "F", "F", "Au", "Au", "Au", "Au", "Au", "Au", "Au", "Au", "Au", "Au", "Au", "Au", "Au", "Au", "Au", "Au", "Au", "Au", "Au", "Au", "Au", "Au", "Au", "Au", "Au", "Au", "Au", "Au", "Au", "Au", "Au", "Au", "Au", "Au", "Au", "Au", "Au", "Au", "Au", "Au", "Au", "Au", "Au", "Au", "Au", "Au", "Au", "Au", "Au", "Au", "Au", "Au"], "positions_angstrom": [[-6.719, -2.803, 5.5], [-6.719, 2.199, 5.5], [-1.917, -2.803, 5.5], [-6.719, -7.805, 5.5], [-11.52, -2.803, 5.5], [-8.314, -4.374, 6.813], [-8.314, 0.629, 6.813], [-3.512, -4.374, 6.813], [-3.512, 0.629, 6.813], [-13.115, -4.374, 6.813], [-8.71, -1.829, 6.856], [-8.71, 3.173, 6.856], [-3.908, -1.829, 6.856], [-8.71, -6.832, 6.856], [-3.908, -6.832, 6.856], [-9.601, -0.418, 7.382], [-9.601, 4.584, 7.382], [-4.8, -0.418, 7.382], [-9.601, -5.421, 7.382], [-4.8, -5.421, 7.382], [-7.235, -2.903, 7.082], [-7.235, 2.1, 7.082], [-2.433, -2.903, 7.082], [-7.235, -7.905, 7.082], [-12.036, -2.903, 7.082], [-6.246, -1.407, 7.564], [-11.048, -6.409, 7.564], [-1.445, -1.407, 7.564], [-6.246, -6.409, 7.564], [-11.048, -1.407, 7.564], [-5.834, -4.012, 7.54], [-5.834, 0.99, 7.54], [-10.636, 0.99, 7.54], [-5.834, -9.014, 7.54], [-10.636, -4.012, 7.54], [-7.662, -2.998, 8.924], [-7.662, 2.004, 8.924], [-2.861, -2.998, 8.924], [-7.662, -8.0, 8.924], [-12.464, -2.998, 8.924], [-9.056, -0.488, 9.027], [-9.056, 4.514, 9.027], [-4.255, -0.488, 9.027], [-9.056, -5.491, 9.027], [-4.255, -5.491, 9.027], [-5.759, -2.074, 10.357], [-5.759, 2.928, 10.357], [-10.56, 2.928, 10.357], [-5.759, -7.076, 10.357], [-10.56, -2.074, 10.357], [-6.245, -4.575, 10.357], [-6.245, 0.427, 10.357], [-11.046, 0.427, 10.357], [-1.443, 0.427, 10.357], [-11.046, -4.575, 10.357], [-7.202, -3.091, 10.707], [-7.202, 1.911, 10.707], [-2.401, -3.091, 10.707], [-7.202, -8.093, 10.707], [-12.004, -3.091, 10.707], [-9.603, -0.59, 10.707], [-9.603, 4.412, 10.707], [-4.802, -0.59, 10.707], [-9.603, -5.592, 10.707], [-4.802, -5.592, 10.707], [-8.161, -1.617, 11.065], [-8.158, 3.386, 11.065], [-3.356, -1.616, 11.069], [-8.161, -6.62, 11.067], [-3.358, -6.618, 11.068], [-8.641, -4.106, 11.066], [-8.64, 0.896, 11.066], [-3.839, -4.106, 11.065], [-3.838, 0.897, 11.063], [-13.441, -4.106, 11.067], [-5.278, -0.69, 12.465], [-10.058, -5.699, 12.479], [-0.454, -0.678, 12.479], [-5.273, -5.684, 12.474], [-10.054, -0.679, 12.485], [-6.664, -3.18, 12.405], [-6.67, 1.809, 12.407], [-1.855, -3.205, 12.395], [-6.665, -8.172, 12.402], [-11.472, -3.199, 12.394], [-8.202, -4.68, 13.835], [-8.211, 0.323, 13.917], [-3.409, -4.703, 13.842], [-3.404, 0.322, 13.777], [-13.028, -4.687, 13.93], [-8.634, -2.271, 13.848], [-8.631, 2.728, 13.836], [-3.854, -2.3, 13.811], [-8.643, -7.275, 13.929], [-3.859, -7.291, 13.813], [-9.63, -0.783, 14.297], [-9.643, 4.205, 14.288], [-4.803, -0.776, 14.249], [-9.625, -5.752, 14.285], [-4.829, -5.786, 14.277], [-7.185, -3.257, 14.079], [-7.18, 1.743, 14.084], [-2.402, -3.281, 14.055], [-7.191, -8.273, 14.069], [-12.011, -3.256, 14.052], [-6.268, -1.832, 14.56], [-6.282, 3.176, 14.563], [-1.518, -1.844, 14.515], [-6.292, -6.848, 14.556], [-11.118, -1.829, 14.536], [-5.871, -4.31, 14.584], [-5.85, 0.694, 14.568], [-10.685, 0.69, 14.599], [-5.886, -9.325, 14.589], [-10.684, -4.285, 14.546], [-9.122, -0.941, 15.895], [-9.176, 4.023, 15.894], [-4.174, -0.841, 15.812], [-9.129, -5.717, 15.892], [-4.282, -5.899, 15.861], [-10.845, 2.904, 17.896], [-5.364, -1.087, 17.944], [-3.629, -3.654, 17.885], [-9.205, 0.566, 17.903], [-7.663, -2.744, 17.812], [-6.254, -5.232, 17.927], [-4.7, -7.91, 17.926], [-11.745, -1.263, 17.929], [-10.293, -3.781, 17.887], [-8.72, -7.062, 17.898], [-2.376, 0.59, 17.86], [-12.639, -5.322, 17.914], [-6.602, 1.742, 17.835], [-0.458, -0.034, 19.748], [-4.593, 1.057, 19.74], [-3.15, -1.467, 19.743], [-8.578, 2.494, 19.72], [-7.223, -0.347, 19.745], [-5.675, -3.118, 19.79], [-4.195, -5.745, 19.759], [-11.214, 0.802, 19.794], [-9.633, -1.799, 19.708], [-8.324, -4.68, 19.728], [-6.742, -7.309, 19.79], [-12.281, -3.368, 19.82], [-10.752, -6.165, 19.706], [-10.648, 2.912, 21.64], [-5.108, -0.936, 21.64], [-3.63, -3.629, 21.64], [-9.17, 0.218, 21.64], [-7.693, -2.475, 21.64], [-6.216, -5.168, 21.64], [-4.738, -7.862, 21.64], [-11.756, -1.321, 21.64], [-10.278, -4.014, 21.64], [-8.801, -6.708, 21.64], [-2.522, 0.603, 21.64], [-12.864, -5.553, 21.64], [-6.585, 1.758, 21.64], [-0.491, 0.026, 23.69], [-4.554, 1.181, 23.69], [-3.076, -1.513, 23.69], [-8.616, 2.335, 23.69], [-7.139, -0.359, 23.69], [-5.662, -3.052, 23.69], [-4.184, -5.746, 23.69], [-11.202, 0.796, 23.69], [-9.724, -1.898, 23.69], [-8.247, -4.591, 23.69], [-6.77, -7.285, 23.69], [-12.31, -3.437, 23.69], [-10.832, -6.13, 23.69]]}, "run_times": ["search of a film's placings with PET-MAD (172 atoms): 50 s on 16 vCPUs (Intel Xeon).", "r²SCAN+rVV10 relaxation of a slab, 5 runs (52 to 172 atoms): 69 to 990 s each on 16 vCPUs (AMD EPYC, Intel Xeon).", "r²SCAN+rVV10 levels of a slab (172 atoms): 190 s on 16 vCPUs (AMD EPYC)."]}